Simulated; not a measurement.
{"formula": "MnGa2Se4", "space_group": "I-4", "property": "magnetic ordering temperature, exchange couplings and magnons", "method": {"name": "r²SCAN fit to collinear orders' energies, with a classical Monte Carlo", "program": "The DFT code and UppASD 6.0.2", "known_error": "On insulators in our tests, it came within a quarter of the measured ordering temperature for 8 of 17, and was mostly too high."}, "notes": ["These values belong to the calculated collinear order, which may well not be the real one, and another order would have others.", "The couplings are from the energies of collinear orders, with the relaxed crystal held. 12 runs were made, in cells of up to 28 atoms. The k-meshes have 16 to 36 points.", "The model leaves out anisotropy, which can hold a collinear order against a small gain.", "The Curie–Weiss temperature is much rougher than an ordering temperature, and can have the wrong sign where couplings compete.", "A coupling's neighbours are the number of such pairs that an atom of its first site has, on average.", "With the same couplings, quantum spins S would have mean-field and Curie–Weiss temperatures (S + 1)/S times as large as these classical ones.", "For Cr, Mn, Fe and Ni, r²SCAN's couplings are about 1.2 to 2.2 times too strong (judging by Alaei et al., arXiv:2504.15764). Classical spins order too low, which partly hides that in the temperature.", "The remaining notes are on the crystal's structure and ground state.", "r²SCAN can choose the wrong magnetic order, or give one to a crystal that really has none."], "caution": "Some of these results are doubtful; see the notes after them.", "structure": {"cell": {"a": 5.701, "c": 10.848}, "sites": [["Mn", "2a", 0, 0, 0], ["Ga", "2b", 0, 0, 0.5], ["Ga", "2c", 0, 0.5, 0.25], ["Se", "8g", 0.2346, 0.2466, 0.6335]], "relaxed_in": "r²SCAN", "starting_structure": "a measured one from the Crystallography Open Database"}, "values": {"neel_temperature_K": null, "mean_field_temperature_K": null, "curie_weiss_temperature_K": -39, "model_keeps_the_order": false, "magnon_bandwidth_meV": null, "mean_spins_with_what_they_induce_μB": {"Mn": 5.0}, "chief_couplings": [{"pair": "Mn–Mn", "distance_Å": 5.7, "neighbours": 4, "spins": "half opposed", "J_meV": -0.52}, {"pair": "Mn–Mn", "distance_Å": 6.76, "neighbours": 8, "spins": "half opposed", "J_meV": -0.37}, {"pair": "Mn–Mn", "distance_Å": 8.06, "neighbours": 4, "spins": "opposed", "J_meV": -1.28}]}, "measured": ["The measured magnetic order is antiferromagnetic, at 4.2 K, by neutron diffraction, on a powder (Rimet et al., Journal de Physique, 1982).", "The measured Néel temperature is 6.4 K, from the peak in heat capacity, on a single crystal (Rimet et al., Journal de Physique, 1982).", "The measured Weiss temperature is −23 ± 2 K, by magnetic susceptibility, on a powder (Rimet et al., Journal de Physique, 1982).", "A real order can be non-collinear, or repeat over a longer distance than any of the few arrangements that are calculated.", "A measured Weiss temperature is the intercept of a fit, and depends on the range that is fitted and on the crystal field as well as on the exchange.", "Measured: Curie-Weiss temperature -23 K (give or take 2, by magnetic susceptibility, on a powder)."], "ground_state": {"method": "r²SCAN", "program": "dft", "energy_above_hull_meV_per_atom": 0, "magnetic_order": "antiferromagnetic"}, "notes_on_the_results": {"notes": ["They are fitted to E = −Σ J e·e over pairs of unit vectors, so a positive J favours parallel spins. There are 3 couplings, out to 8.1 Å, which take in those of longer bonds. The fit misses the energies by 0.20 meV per spin, where those energies span 7.8 meV per spin. So large a misfit could hide weak couplings that matter, so the results are rough.", "All of one atom's couplings add up to: Mn +5.10 meV. In such a sum each counts as positive where it favours this order. In the model, parallel spins lie 7.6 meV per spin above this order, with the structure held.", "Cooled in UppASD, the model ends in a spiral or canted state, 0.08 meV per spin below this order. That gain is 3.0% of the cooled state's energy. In that state the Mn–Mn pairs at 6.76 Å that are parallel in this order have a mean cosine of 0.00, and the Mn–Mn pairs at 6.76 Å that are opposed in this order have a mean cosine of −0.16. The gain is under twice what the fit misses its own energies by, so it doesn't show which state is really lower.", "In a classical Monte Carlo (UppASD) the cooled state orders at 11 K, against 20 K in mean field. Since that state isn't the collinear order that was calculated, neither of its temperatures is given as a value.", "The remaining notes are on the crystal's structure and ground state.", "Without a U, the gap in r²SCAN of a compound with moments on an open d shell can be several times too narrow."]}, "run_times": {"this_property": ["r²SCAN single point, 8 runs (spin-polarised): from 16 s (14 atoms, 32 k-points) to 2.1 min (28 atoms, 16 k-points) on 16 vCPUs, summing to 7.3 min.", "r²SCAN single point, 4 runs (14 atoms, spin-polarised): from 21 s to 37 s (both of those: 30 k-points) on 4 vCPUs (AMD EPYC), summing to 1.9 min.", "UppASD, classical Heisenberg Monte Carlo temperature scan with the model's ground state (2 spins and 16 couplings per cell, supercells of some thousands of spins): 30 s on 16 vCPUs (AMD EPYC).", "Together these used 2.2 vCPU-hours."]}}